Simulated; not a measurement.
{"formula": "C14H10O8", "space_group": "C2/c", "property": "spin–orbit splittings at the band edges", "method": {"name": "r²SCAN with spin–orbit coupling", "program": "dft", "known_error": "In our tests on 11 semiconductors with no atom heavier than tellurium, r²SCAN's split-off energies were typically 5% under the measured ones (in Carrier and Wei, arXiv:cond-mat/0403409), while its gaps are usually too narrow, and its spin splittings have had only one test against measurement (Sakano et al., arXiv:1205.3005)."}, "notes": ["The bands, and so the gap, were made self-consistent with spin–orbit coupling, with no atom moved.", "The crystal has an inversion, which with time reversal keeps every level twofold, so no band's spins are split.", "Coordinates of k are in the reciprocal axes of the conventional cell."], "caution": "The crystal's structure or ground state is in some doubt; see the notes after the results.", "values": {"r²SCAN_gap_without_the_coupling_eV": 1.24, "r²SCAN_gap_with_the_coupling_eV": 1.24, "valence_top_at": "near k = (0.04, 0.54, 0)", "conduction_bottom_at": "near k = (0.54, 0.29, −0.33)", "valence_spin_splitting_meV": 0, "valence_spin_splitting_coefficient_α_eV_Å": 0, "conduction_spin_splitting_meV": 0, "conduction_spin_splitting_coefficient_α_eV_Å": 0}, "structure": {"cell": {"a": 12.074, "b": 7.935, "c": 13.63, "beta": 108.42}, "sites": [["C", "8f", 0.0095, 0.2412, 0.3059], ["C", "8f", 0.0472, 0.2134, 0.5311], ["C", "8f", 0.0591, 0.1978, 0.643], ["C", "8f", 0.0491, 0.3054, 0.0365], ["C", "8f", 0.0669, 0.3123, 0.151], ["C", "8f", 0.1081, 0.1528, 0.3738], ["C", "8f", 0.1224, 0.1409, 0.4874], ["H", "8f", 0.0266, 0.2064, 0.8465], ["H", "8f", 0.1009, 0.0792, 0.6744], ["H", "8f", 0.113, 0.2988, 0.6886], ["H", "8f", 0.2036, 0.4395, 0.1632], ["H", "8f", 0.2565, 0.0045, 0.5003], ["O", "8f", 0.1211, 0.381, 0.0055], ["O", "8f", 0.1602, 0.3925, 0.2071], ["O", "8f", 0.1811, 0.0795, 0.3432], ["O", "8f", 0.2125, 0.0524, 0.5435]], "relaxed_in": "r²SCAN+rVV10", "starting_structure": "a measured one from the Crystallography Open Database"}, "ground_state": {"method": "r²SCAN+rVV10", "program": "dft", "energy_above_hull_meV_per_atom": 248, "magnetic_order": "none"}, "notes_on_the_results": {"notes": ["Without the coupling, neither edge is a threefold level that lies clear of the other bands, so no split-off energy is given.", "The remaining notes are on the crystal's structure and ground state.", "Its volume ends 6% smaller than in the measured structure from which it began. The calculation leaves out thermal and zero-point expansion.", "In our tests on crystals of molecules, so narrow a gap in r²SCAN+rVV10 was typically 25 to 40% narrower than HSE06's, which may itself be too narrow."]}, "run_times": {"this_property": ["r²SCAN single point, 2 runs (64 atoms): 6 s (18 k-points) and 16 s (75 k-points) on 16 vCPUs.", "r²SCAN single point with band energies, 3 runs (64 atoms, 18 k-points): from 18 s (bands at 32 k-points) to 31 s (bands at 45 k-points) on 16 vCPUs (Intel Xeon), summing to 74 s.", "r²SCAN+SOC single point with band energies (64 atoms, 18 k-points, with a search for the band edges over many further k-points): 54 s on 16 vCPUs (Intel Xeon).", "Together these used 40 vCPU-minutes."]}}